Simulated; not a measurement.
{"formula": "FrGd2F7", "space_group": "Cmmm", "property": "band gap", "method": {"name": "HSE06, without phonons or spin–orbit coupling, but for the values that name the coupling", "program": "dft", "known_error": "In our tests on 19 halides to which it gave over 6 eV, HSE06 was 2 eV narrower than the measured gap on average."}, "notes": ["Whether the gap is direct is judged in the zone of the magnetic cell, which is twice as large as the crystal's primitive cell and folds its bands.", "That is with the moments along c, and is only an estimate, since a magnet's band edges may be other states in the two methods.", "The remaining notes are on the crystal's structure and ground state.", "Nearly all the compounds of Fr from which the hull is built are copies of like elements' compounds, so a missing competing phase is likelier than usual.", "r²SCAN can choose the wrong magnetic order, or give one to a crystal that really has none."], "caution": "The crystal's structure or ground state is in some doubt; see the notes after the results.", "values": {"band_gap_eV": 8.35, "gap_type": "indirect", "least_direct_gap_eV": 8.4, "band_gap_with_spin_orbit_eV": 8.07}, "structure": {"cell": {"a": 7.139, "b": 11.801, "c": 4.487}, "sites": [["Fr", "2a", 0, 0, 0], ["Gd", "4j", 0, 0.3086, 0.5], ["F", "2c", 0.5, 0, 0.5], ["F", "4i", 0, 0.2989, 0], ["F", "8q", 0.1886, 0.1494, 0.5]], "relaxed_in": "r²SCAN", "starting_structure": "a guess, made by putting other elements into another crystal's structure, with its cell estimated from like compounds, by learned potentials and a fit to DFT's volumes"}, "ground_state": {"method": "r²SCAN", "program": "dft", "energy_above_hull_meV_per_atom": 0, "band_gap_eV": 6.33, "band_gap_with_spin_orbit_eV": 6.06, "magnetic_order": "antiferromagnetic", "kind_of_order_is_decided_in_this_method": false}, "notes_on_the_results": {"notes": ["The gap with spin–orbit coupling is HSE06's, less the 0.28 eV that the coupling takes from the gap in r²SCAN on this structure.", "The remaining notes are on the crystal's structure and ground state.", "The magnetic order is undecided, since the lowest states are too close to rank with confidence.", "The gap depends on the order: in r²SCAN and on the same k-points, another state, with a net moment of 14.0 μB per formula unit, has a gap that is 0.08 eV narrower."]}, "run_times": {"this_property": ["HSE06 single point with band energies (20 atoms, 16 k-points, bands at 3 k-points, spin-polarised): 23 s on 32 vCPUs (AMD EPYC)."]}}